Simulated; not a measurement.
{"formula": "SrCo2Zn9", "space_group": "I4_1/amd", "property": "electric field gradients and quadrupole couplings", "method": {"name": "r²SCAN", "program": "dft", "known_error": "In our tests on 74 crystals, none a known magnet or with a U, 83 quadrupole couplings lay typically 10% from the measured ones, but small ones can be far off, and in four salts with nearly degenerate d orbitals Fe's Mössbauer splittings were mostly 1.6 to 3 times too large."}, "notes": ["The gradients are for atoms at rest. Vzz is the tensor's principal value of largest size. A coupling is the size of eQVzz/h, for the isotope's tabulated quadrupole moment Q (Stone, IAEA, INDC(NDS)-0833, 2021). A site's number counts its element's sites in the structure's order.", "The gradients are those of the magnetic state, whose order, uneven filling of the orbitals or slight distortion can give a site a gradient or an asymmetry that the structure's symmetry forbids. Where it makes a site's atoms differ, the largest is given. An NQR line leaves out the hyperfine field of that order, which would split it.", "The remaining notes are on the crystal's structure and ground state.", "r²SCAN puts the magnetic metals Cr, Fe and Co too low in energy beside many of their compounds, so one that has been made can seem unstable, most of all where that element is among its competing phases.", "r²SCAN can give a metal moments that are too large, or that the real one lacks, and can choose the wrong order."], "caution": "Some of these results are doubtful; see the notes after them.", "values": {"sites": {"Sr": {"Vzz_1e21_V_per_m2": 0.85, "asymmetry": 0.0, "isotope": "87Sr", "quadrupole_coupling_size_MHz": 6.29, "highest_NQR_line_MHz": 1.05}, "Co": {"Vzz_1e21_V_per_m2": 6.34, "asymmetry": 0.72, "Vzz_axis": "towards a neighbouring Zn", "isotope": "59Co", "quadrupole_coupling_size_MHz": 64.4, "highest_NQR_line_MHz": 13.0}, "Zn1": {"Vzz_1e21_V_per_m2": 4.98, "asymmetry": 0.0, "isotope": "67Zn", "quadrupole_coupling_size_MHz": 14.7, "highest_NQR_line_MHz": 4.41}, "Zn2": {"Vzz_1e21_V_per_m2": -4.86, "asymmetry": 0.38, "isotope": "67Zn", "quadrupole_coupling_size_MHz": 14.3, "highest_NQR_line_MHz": 4.19}}}, "structure": {"origin_choice": 2, "cell": {"a": 10.456, "c": 6.761}, "sites": [["Sr", "4a", 0, 0.75, 0.125], ["Co", "8d", 0, 0, 0.5], ["Zn", "4b", 0, 0.25, 0.375], ["Zn", "32i", 0.123, 0.0435, 0.1934]], "relaxed_in": "r²SCAN", "starting_structure": "a calculated one from the Alexandria database"}, "ground_state": {"method": "r²SCAN", "program": "dft", "energy_above_hull_meV_per_atom": 65, "magnetic_order": "antiferromagnetic"}, "notes_on_the_results": {"notes": ["By Löwdin's projections, Co's d orbitals hold 8.04 electrons, and dxy + dx²−y² − (dxz + dyz)/2 − dz² is +0.16, with z along the axis of Vzz. These counts move charge from anions to cations, so they compare only between sites with like neighbours, and to about 0.03 electron. A positive imbalance makes Vzz more positive, but uneven p orbitals, which aren't counted, often outweigh it.", "At Sr, Zn1 and Zn2, a coarser mesh of k-points may change the gradient by up to a quarter, or by 0.04 × 10²¹ V/m² where it is small."]}, "run_times": {"this_property": ["r²SCAN single point with electric field gradients, 2 runs (24 atoms, spin-polarised): 3.5 min (256 k-points) and 5.3 min (500 k-points) on 16 vCPUs (Intel Xeon).", "r²SCAN single point (24 atoms, 256 k-points, spin-polarised): 5.0 min on 16 vCPUs (Intel Xeon).", "Together these used 3.7 vCPU-hours."]}}